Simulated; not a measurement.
{"formula": "YTa2CrC4", "space_group": "Cmcm", "property": "magnetic ground state among collinear orders", "method": {"name": "r²SCAN", "program": "dft", "known_error": "On metals of V to Ni other than oxides and halides in our tests, it told rightly whether a magnet has a net moment or is an antiferromagnet in 82 of 96, made strong magnets' net moments 14% too large on average, and gave moments to 13 of 22 that have no magnetic order. Its competing phases and elements may have used any of our builds. Put on one zero, their energies agreed within 0.13 meV per atom in nine of ten, but about one magnetic run in fifty ended in another state."}, "notes": ["The moments are spins alone, and a site's is that within a sphere whose radius is about 0.4 of its atom's shortest bond.", "A label such as C2 counts that element's sites, in the structure's order.", "The values with spin–orbit coupling rest on a further run, with no atom moved and the spins started along c. All the others leave it out.", "r²SCAN puts the magnetic metals Cr, Fe and Co too low in energy beside many of their compounds, so one that has been made can seem unstable, most of all where that element is among its competing phases.", "Plain r²SCAN's moments in the antiferromagnetic metals that we tested were about right where the measured ones are large, but 1 to 2 μB too high where those are about 2 μB or less. Plain r²SCAN also gives moments, small or large, to many metals that have no magnetic order."], "caution": "Some of these results are doubtful; see the notes after them.", "structure": {"cell": {"a": 3.202, "b": 11.041, "c": 10.956}, "sites": [["Y", "4c", 0, 0.1025, 0.25], ["Ta", "8f", 0, 0.37, 0.0417], ["Cr", "4c", 0, 0.8353, 0.25], ["C", "4a", 0, 0, 0], ["C", "4c", 0, 0.4295, 0.25], ["C", "8f", 0, 0.2639, 0.6159]], "relaxed_in": "r²SCAN", "starting_structure": "a calculated one from the Alexandria database"}, "values": {"magnetic_order": "antiferromagnetic", "kind_of_order_is_decided_in_this_method": true, "net_moment_μB_per_formula_unit": 0.0, "site_moments_μB": {"Y": [0.04, -0.04], "Cr": [0.63, -0.63], "C2": [0.07, -0.07]}, "with_spin_orbit": {"sizes_of_spin_moments_μB": {"Cr": 0.64}}, "without_it_on_the_same_k_points": {"sizes_of_spin_moments_μB": {"Cr": 0.65}}, "list_of_orders": [{"order": "the ground state's order (spins opposed in none of the Cr–Cr pairs at 3.19 Å, none at 5.76 Å and all at 5.99 Å)", "energy_meV_per_magnetic_atom": -24}, {"order": "spins opposed in none of the Cr–Cr pairs at 3.19 Å, all at 5.76 Å and all at 5.99 Å (0.5 μB on Cr)", "energy_meV_per_magnetic_atom": -9.9}, {"order": "spins opposed in none of the Cr–Cr pairs at 3.19 Å, none at 5.76 Å and half at 5.99 Å (0.4 μB on Cr)", "energy_meV_per_magnetic_atom": -3.9}, {"order": "parallel spins (0.3 μB on Cr)", "energy_meV_per_magnetic_atom": -3.7}, {"order": "no moments", "energy_meV_per_magnetic_atom": 0}]}, "ground_state": {"method": "r²SCAN", "program": "dft", "energy_above_hull_meV_per_atom": 51}, "notes_on_the_results": {"notes": ["By their coarse meshes of k-points, the list's energies can be several meV off.", "Spins are parallel out to 5.75 Å, and opposed in all of the Cr–Cr pairs at 6.01 Å and in none at 6.40 Å. The spins form alternating (001) layers, 5.5 Å apart.", "This is the lowest state found from 17 collinear starts. The list's distances and energies, per Cr, are from rougher runs with fewer k-points, on the structure relaxed from parallel spins. With the two compared states relaxed and with the full k-points, this state lies 26 meV per Cr below parallel spins. The list leaves out further states, from −2.0 up."]}}